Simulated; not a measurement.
{"formula": "V2CSe2", "space_group": "P-3m1", "property": "band gap", "method": {"name": "HSE06, without phonons or spin–orbit coupling", "program": "dft", "known_error": "In our tests HSE06 left no gap in two magnets that are measured to have one of about 1 eV or more."}, "notes": ["The calculation keeps the crystal's symmetry, so it could miss a gap that needs orbitals or charges to order, or atoms to pair."], "caution": "The crystal's structure or ground state is in some doubt; see the notes after the results.", "values": {"band_gap_eV": 0.0, "sizes_of_the_largest_moments_within_atomic_spheres_μB": {"V": 0.52}}, "structure": {"cell": {"a": 3.118, "c": 8.848}, "sites": [["V", "2d", "1/3", "2/3", 0.119], ["C", "1a", 0, 0, 0], ["Se", "2d", "1/3", "2/3", 0.6872]], "relaxed_in": "r²SCAN+rVV10", "starting_structure": "a guess, made by putting other elements into a known structure and scaling its cell"}, "ground_state": {"method": "r²SCAN+rVV10", "program": "dft", "energy_above_hull_meV_per_atom": 104, "band_gap_eV": 0.0, "magnetic_order": "antiferromagnetic", "kind_of_order_is_decided_in_this_method": false}, "notes_on_the_results": {"notes": ["The valence and conduction bands overlap, by at least 0.29 eV.", "The remaining notes are on the crystal's structure and ground state.", "The magnetic order is undecided, since the lowest states are too close to rank with confidence. DFT often gives a metal weak moments that the real one lacks, so this one's may not be real."]}, "run_times": {"this_property": ["HSE06 single point with band energies (10 atoms, 135 k-points, bands at 13 k-points, spin-polarised): 75 s on 16 vCPUs (AMD EPYC).", "PBEsol+U single point, 6 runs (10 atoms, 30 k-points, spin-polarised): 5 to 8 s each on 4 vCPUs (AMD EPYC), summing to 41 s.", "PBEsol+U search for the lowest filling of the orbitals (10 atoms, 30 k-points, spin-polarised, light settings): 27 s on 4 vCPUs (AMD EPYC).", "HSE06 single point (10 atoms, 135 k-points, spin-polarised): 37 s on 16 vCPUs (AMD EPYC).", "Together these used 34 vCPU-minutes."]}}